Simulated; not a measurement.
{"formula": "BaNbF6", "space_group": "R-3m", "property": "effective masses", "method": {"name": "r²SCAN without spin–orbit coupling or phonons, as the bare bands' conductivity masses, averaged over each edge's carriers at 300 K", "program": "The DFT code and BoltzTraP2 26.3.1"}, "notes": ["A carrier's mass is the harmonic mean over directions.", "The distance to the next band is the least at one k-point, among the states within 0.1 eV of the edge.", "A density-of-states mass is that of one band with both spins which would hold as many carriers.", "The moments are held in their order, which a real crystal may have lost at 300 K. Another order, even of nearly the same energy, can halve or double a heavy mass.", "Values are capped at 50 mₑ. A heavier mass is only rough, and the interpolation's noise can make it far too light.", "Coordinates of k are in the reciprocal axes of the conventional cell.", "The remaining notes are on the crystal's structure and ground state.", "r²SCAN can choose the wrong magnetic order, or give one to a crystal that really has none."], "caution": "Some of these results are doubtful; see the notes after them.", "structure": {"cell": {"a": 6.6, "c": 15.226}, "sites": [["Ba", "3a", 0, 0, 0], ["Nb", "3b", 0, 0, 0.5], ["F", "18h", 0.1464, 0.8536, 0.57]], "relaxed_in": "r²SCAN", "starting_structure": "a calculated one from the Alexandria database"}, "values": {"electron_mass_mₑ": 7.6, "electron_masses_by_direction_mₑ": {"in the ab plane": 7.2, "along c": 8.5}, "electron_density_of_states_mass_mₑ": 6.0, "effective_density_of_conduction_states_at_300_K_per_cm3": 3.7e+20, "conduction_bottom_at": "Γ", "distance_to_the_next_conduction_band_of_its_spin_eV": 0.0, "distance_to_the_conduction_bottom_of_the_other_spin_eV": 0.44, "hole_mass_mₑ": 36, "hole_masses_by_direction_mₑ": {"in the ab plane": 28, "along c": "over 50"}, "hole_density_of_states_mass_mₑ": 22, "effective_density_of_valence_states_at_300_K_per_cm3": 2.5e+21, "valence_top_at": "zone-boundary point k = (0.5, 0, 0.5)", "distance_to_the_next_valence_band_of_its_spin_eV": "over 3", "distance_to_the_valence_top_of_the_other_spin_eV": "over 3"}, "ground_state": {"method": "r²SCAN", "program": "dft", "energy_above_hull_meV_per_atom": 94, "magnetic_order": "ferromagnetic", "kind_of_order_is_decided_in_this_method": false}, "notes_on_the_results": {"notes": ["Two bands of one spin meet at the conduction bottom, to within 5 meV.", "Holes, whose edge lies at the zone-boundary point k = (0.5, 0, 0.5): 28.1 mₑ in the ab plane and 86 along c, with a harmonic mean of 36.3. Their density-of-states mass, that of one band with both spins which would hold as many carriers as all their valleys do, is 21.6 mₑ. At the edge's own wavevector, the next band of its spin lies 5.70 eV lower. Among the states within 0.1 eV of the edge, that vertical distance falls to about 5.54 eV. The other spin's edge lies about 5.58 eV lower.", "The gap of these bands, 0.74 eV, is well under HSE06's, 2.27, so their edges may be other states than the real ones, or have other shapes.", "The remaining notes are on the crystal's structure and ground state.", "The crystal's relaxation began in space group Fm-3m with 8 atoms in the primitive cell, and didn't keep that symmetry.", "Another structure of this formula, one from OQMD in space group C2/m, lies 54 meV per atom below the crystal.", "The magnetic order is undecided, since the lowest states are too close to rank with confidence.", "The gap depends on the order: in r²SCAN and on the same k-points, another state, with opposed spins and no net moment, has a gap that is 0.06 eV wider.", "Without a U, the gap in r²SCAN of a compound with moments on an open d shell can be several times too narrow."], "on_the_method": {"known_error": "We have no test on magnets or on bands as narrow as its electrons' and holes', whose masses depend strongly on the functional, and whose real carriers often hop as small polarons."}}, "run_times": {"this_property": ["r²SCAN single point with band energies, 4 runs (8 atoms, 6×6×6 k-mesh, spin-polarised): from 12 s (bands at 44 k-points) to 16 s (bands at 320 k-points) on 16 vCPUs (AMD EPYC), summing to 56 s.", "r²SCAN single point with band energies (8 atoms, 6×6×6 k-mesh, bands at 1 k-point, spin-polarised): 16 s on 4 vCPUs (AMD EPYC).", "BoltzTraP2, band interpolation and Boltzmann transport (8 atoms, 5 bands, 116 irreducible k-points): 4 s on 4 vCPUs (AMD EPYC).", "Together these used 16 vCPU-minutes."]}}